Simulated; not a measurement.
{"formula": "LaVO4", "space_group": "P2_1/c", "property": "the gap, split-off energies, and Rashba and valley splittings of an insulator", "method": {"name": "a study of the band edges with spin–orbit coupling, starting from the crystal as relaxed in r²SCAN", "program": "dft", "settings": {"functional": "r2SCAN"}, "run_in": "r²SCAN with spin–orbit coupling", "as_run": ["The DFT code calculated the crystal again in r²SCAN with spin–orbit coupling, self-consistently and with no atom moved."], "in_general": "The DFT code finds the band edges self-consistently with spin–orbit coupling, on the ground state's structure. A Rashba or other linear coefficient is half the slope at which the spins' branches part, from where time reversal joins them. In r²SCAN, split-off energies lie typically 5% under the measurements in Carrier and Wei (arXiv:cond-mat/0403409). One giant Rashba splitting matches Sakano's photoemission (arXiv:1205.3005). The gaps are too narrow. The DFT code gives the levels and spins. Our own scripts take their differences and slopes, and take the crystal field out of a split-off energy by Hopfield's model."}, "notes": ["The DFT code calculated the crystal again in r²SCAN with spin–orbit coupling, self-consistently and with no atom moved.", "The crystal has an inversion, which with time reversal keeps every level twofold, so no band's spins are split."], "structure": {"cell": {"a": 6.724, "b": 7.29, "c": 8.4, "beta": 125.73}, "sites": [["La", "4e", 0.1756, 0.1564, 0.2781], ["V", "4e", 0.3138, 0.6649, 0.1988], ["O", "4e", 0.1116, 0.6562, 0.6141], ["O", "4e", 0.1814, 0.0016, 0.7541], ["O", "4e", 0.3424, 0.6054, 0.0181], ["O", "4e", 0.391, 0.2202, 0.1183]], "relaxed_in": "r²SCAN", "starting_structure": "a measured one from the Crystallography Open Database"}, "values": {"band_gap_with_spin–orbit_coupling_in_r²SCAN_in_eV": 3.94, "split-off_energy_of_the_valence_edge_in_r²SCAN_in_eV": null, "spin_splitting_at_the_valence_edge_in_r²SCAN_in_meV": 0, "linear_coefficient_of_the_valence_edge's_spin_splitting_in_r²SCAN_in_eV_Å": 0, "share_of_Rashba's_pattern_in_the_valence_edge's_spins_in_r²SCAN_in_%": 0, "share_of_the_valence_edge's_spins_on_one_axis_in_r²SCAN_in_%": null, "overall_share_of_the_valence_edge's_spins_on_one_axis_in_r²SCAN_in_%": null, "split-off_energy_of_the_conduction_edge_in_r²SCAN_in_eV": null, "spin_splitting_at_the_conduction_edge_in_r²SCAN_in_meV": 0, "linear_coefficient_of_the_conduction_edge's_spin_splitting_in_r²SCAN_in_eV_Å": 0, "share_of_Rashba's_pattern_in_the_conduction_edge's_spins_in_r²SCAN_in_%": 0, "share_of_the_conduction_edge's_spins_on_one_axis_in_r²SCAN_in_%": null, "overall_share_of_the_conduction_edge's_spins_on_one_axis_in_r²SCAN_in_%": null, "valley_splitting_of_the_valence_edge_in_r²SCAN_in_meV": 0}, "notes_on_the_results": {"notes": ["Band gap with the coupling: 3.94 eV, indirect, from the zone-boundary point k = (0.5, 0, 0) to a point near k = (0.46, 0.38, 0.02), against 3.94 eV without it. Here k is in the reciprocal axes of the conventional cell.", "Without the coupling, neither edge is a threefold level that lies clear of the other bands, so no split-off energy is given."]}, "run_times": {"this_calculation": ["r²SCAN+SOC single point with band energies (24 atoms, 36 k-points, with a search for the band edges over many further k-points): 50 s on 16 vCPUs (AMD EPYC)."]}}